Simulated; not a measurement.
{"material": "amorphous SiO₂/largely crystalline HfO₂ with an oxide layer of 75% Nb and 25% Be", "family": "dipole layers between amorphous silica and largely crystalline hafnia", "design": {"dopant": "Nb", "codopant": "Be", "share": 25}, "added_cations_1e14_per_cm2": {"Be": 1.81, "Nb": 5.44}, "method": "Learned potentials made this structure. NEP89 quenched the two films, and PET-MAD relaxed them, and then, with every mass set to 25 u, melted the middle of the stack at 5000 K, held it at 3200 K for 4.5 ps, cooled it to 1400 K in 9 ps and then to 100 K, and relaxed it. r²SCAN at 500 eV (PAW, Γ point, dipole correction) then relaxed it for up to 12 steps, towards 0.12 eV/Å. Atoms tagged 0 stayed where the potentials put them, and those tagged 2 moved as one body. The undoped stacks' and crystalline oxides' values were calculated beforehand in the DFT code, with the same PAW files. A threshold shift is the vacuum step of a blank, which is the same stack with a layer of HfO₂, less this stack's.", "check_against_measurements": "This method missed its check: for six elements, differences between mean shifts were 0.32 V off, where 0.25 was allowed and predicting no change gives 0.44. That supports a large change's direction, and not its size. The other quantities are unchecked. No measured shift was compared for Be. No measured shift was compared for Nb.", "limits": "There is no silicon channel, gate metal or fixed charge, and the layer was put at the interface by hand. The potentials have no explicit long-range electrostatics. PET-MAD's energies favour large dipoles more than r²SCAN's do, so it probably exaggerates differences between layers. The slab's free faces can set its gap. The melt's height is fixed by an assumed volume for each oxide, which the added thickness mostly repeats.", "note": "This is one small glass. Its step scatters from glass to glass by 0.6 to 1.2 V, depending on the layer, so only the mean of many is a prediction. A state's shares are as the DFT code divides it among the atoms, and another division would give other shares.", "zero_of_the_shifts": "The blank only adds HfO₂ to HfO₂, which should shift nothing, yet its vacuum step lies 0.26 ± 0.05 V from that of the stack with no layer, for an unknown cause. So the zero of these shifts is unsure by about that much, and those from the blank were mostly more negative than the measured ones. This layer's mean shift is negative from the blank and positive from the stack with no layer, so the calculation doesn't show which way it moves a threshold.", "threshold_shift_of_all_cells_V": {"mean": -0.161, "standard_error": 0.064, "cells": 128, "mean_from_the_stack_with_no_layer": 0.104}, "r2SCAN": {"vacuum_step_hafnia_less_silica_eV": -0.505, "slab_gap_eV": 2.558, "highest_filled_state_shares": {"O": 0.95, "Si": 0.0, "Hf": 0.04, "Nb": 0.0, "Be": 0.0}, "lowest_empty_state_shares": {"O": 0.31, "Si": 0.0, "Hf": 0.03, "Nb": 0.66, "Be": 0.0}, "threshold_shift_V": -1.079, "largest_force_left_eV_per_angstrom": 0.305, "dopants": {"Be": {"effective_coordination_number": 2.85, "oxygen_bond_angstrom": 1.545, "share_of_its_oxygens_on_Si": 0.67, "share_of_its_oxygens_on_Hf": 0.0}, "Nb": {"effective_coordination_number": 4.33, "oxygen_bond_angstrom": 1.901, "share_of_its_oxygens_on_Si": 0.17, "share_of_its_oxygens_on_Hf": 0.61}}, "Si_O_Si_bridges": 45, "oxygens_on_one_Si": 6, "O_O_bonds": 0}, "structure_from_the_learned_potentials": {"cell_angstrom": [10.5, 10.5, 29.0], "elements": "O O Si O O O O Si O O O Si O O O Si O Si Si O O O O O O O Si O Si Si O O O Si O O Si O Si O Si O O O O Si O O Si O Si O O O O Si O O Si O O Si Si O O Si Si O Si Si O O O Hf O Hf O Hf Hf Hf Hf Hf O O O O O Hf O O O O O O O Hf O Hf O Hf O Hf O O Hf O Hf O Hf O O O Hf O O O O Hf O O O O O Hf O Hf Hf O O O Hf O Hf O O O O Hf O Hf O O O O O O O O O O O O Nb Be Be Nb O O Nb O O O O Nb O O Nb Nb O", "tags": "0111011001111001111101001101100101010000011001100000110001111011000011011112221212222212111212112221222111221211112221221212112112111111222221211111111111111111111111111", "positions_angstrom": [[8.967, 6.445, 8.173], [9.403, 9.122, 13.051], [1.724, 3.45, 11.966], [5.009, 6.705, 9.793], [9.405, 0.626, 8.059], [7.319, 8.212, 14.71], [9.318, 5.233, 10.391], [9.169, 3.607, 6.304], [5.308, 5.463, 5.345], [5.42, 2.811, 10.577], [7.058, 9.736, 12.709], [8.005, 8.4, 13.258], [0.538, 8.134, 11.082], [7.286, 8.563, 7.936], [1.901, 3.538, 7.586], [1.614, 0.781, 11.336], [8.246, 0.023, 10.387], [2.044, 4.374, 8.969], [9.612, 10.387, 9.478], [2.697, 9.402, 9.606], [4.008, 9.13, 7.426], [3.635, 4.686, 9.103], [6.119, 5.39, 7.778], [0.86, 5.498, 8.846], [2.928, 7.339, 11.256], [7.575, 1.974, 11.877], [3.455, 10.267, 8.421], [7.113, 4.714, 11.313], [2.034, 8.633, 10.921], [6.698, 5.622, 6.226], [3.082, 10.198, 5.264], [0.417, 0.488, 10.246], [2.336, 0.606, 7.597], [7.23, 0.404, 11.556], [7.866, 4.524, 5.879], [1.088, 1.982, 12.289], [9.377, 0.523, 6.432], [7.292, 7.122, 5.87], [1.704, 3.716, 5.983], [3.676, 7.601, 5.13], [1.979, 0.696, 6.002], [3.064, 1.397, 10.832], [5.27, 8.166, 12.026], [3.804, 6.419, 7.31], [4.608, 0.813, 8.944], [4.446, 4.348, 13.132], [5.572, 0.375, 11.318], [8.884, 2.026, 5.98], [8.414, 7.812, 8.847], [9.402, 3.874, 7.889], [4.685, 5.792, 8.501], [0.396, 0.261, 5.854], [1.674, 3.622, 10.358], [7.673, 3.442, 17.242], [2.661, 4.949, 5.42], [9.754, 5.168, 8.794], [0.123, 4.007, 5.622], [0.936, 4.614, 12.735], [6.584, 3.244, 11.647], [4.631, 5.642, 12.236], [7.671, 7.268, 10.177], [7.172, 8.71, 6.303], [8.086, 6.029, 11.144], [3.218, 3.483, 12.606], [8.358, 9.813, 5.934], [4.127, 9.036, 5.809], [3.829, 6.07, 5.727], [2.122, 2.226, 5.426], [4.503, 6.993, 11.322], [4.618, 1.399, 10.439], [5.762, 9.239, 5.637], [9.644, 8.825, 9.064], [5.545, 1.599, 18.638], [1.146, 2.443, 16.344], [2.698, 3.054, 19.526], [3.85, 9.357, 22.335], [0.349, 5.476, 23.815], [2.097, 1.521, 23.439], [3.74, 5.517, 16.507], [7.346, 4.113, 22.345], [6.119, 3.438, 18.703], [2.099, 6.773, 23.443], [9.088, 5.524, 21.864], [7.35, 7.921, 23.87], [9.086, 0.273, 21.852], [0.348, 7.919, 23.866], [1.718, 9.15, 15.165], [0.348, 4.11, 22.341], [7.194, 9.877, 20.086], [0.783, 6.524, 19.713], [2.547, 1.506, 15.163], [5.601, 8.243, 22.054], [6.872, 9.899, 17.004], [2.097, 5.522, 21.86], [9.207, 8.416, 18.798], [9.139, 10.2, 19.695], [7.346, 2.668, 23.868], [7.348, 9.359, 22.336], [9.095, 2.997, 22.052], [9.181, 6.767, 19.897], [9.097, 8.243, 22.051], [0.347, 9.358, 22.337], [7.342, 0.226, 23.81], [0.294, 4.083, 20.292], [5.472, 6.768, 19.993], [0.58, 9.397, 20.267], [9.094, 1.522, 23.438], [5.596, 2.996, 22.054], [2.019, 1.185, 19.682], [5.599, 5.525, 21.862], [1.56, 1.163, 17.752], [2.502, 6.037, 14.986], [9.353, 3.084, 19.405], [4.485, 9.995, 13.932], [3.85, 0.223, 23.808], [2.1, 2.994, 22.049], [0.348, 2.666, 23.861], [5.4, 10.148, 18.746], [5.595, 0.274, 21.85], [3.848, 7.918, 23.866], [5.044, 4.961, 19.345], [2.098, 8.244, 22.051], [8.947, 5.247, 18.704], [5.6, 6.772, 23.448], [3.508, 10.218, 19.597], [1.686, 4.627, 18.842], [5.596, 1.519, 23.438], [9.398, 9.668, 16.224], [2.84, 6.261, 18.178], [0.34, 0.226, 23.808], [9.023, 4.99, 16.688], [10.407, 6.653, 16.201], [2.04, 8.017, 19.578], [2.382, 4.005, 16.922], [10.464, 1.446, 19.94], [7.505, 3.513, 20.154], [7.345, 5.476, 23.826], [9.097, 6.774, 23.447], [3.845, 2.666, 23.868], [3.848, 4.11, 22.342], [2.095, 0.271, 21.856], [4.574, 4.474, 14.733], [3.848, 5.476, 23.817], [7.688, 6.592, 16.894], [0.037, 3.643, 17.786], [5.311, 4.132, 16.897], [9.783, 1.676, 15.84], [2.059, 9.891, 12.036], [8.592, 1.168, 18.31], [10.444, 4.241, 15.315], [1.401, 8.702, 17.766], [3.806, 7.731, 20.418], [0.84, 5.635, 14.344], [5.355, 9.487, 12.726], [10.478, 8.216, 12.489], [0.363, 8.51, 16.313], [7.334, 6.985, 20.454], [0.276, 7.149, 13.581], [8.29, 0.803, 16.482], [5.826, 3.385, 13.105], [4.994, 7.07, 16.007], [4.201, 10.093, 16.862], [6.935, 1.733, 15.367], [3.298, 10.301, 15.3], [8.099, 6.872, 12.558], [5.7, 8.057, 18.379], [6.375, 3.552, 15.39], [6.549, 7.936, 16.5], [7.696, 4.677, 14.989]]}, "structure_after_r2SCAN": {"cell_angstrom": [10.5, 10.5, 29.0], "elements": "O O Si O O O O Si O O O Si O O O Si O Si Si O O O O O O O Si O Si Si O O O Si O O Si O Si O Si O O O O Si O O Si O Si O O O O Si O O Si O O Si Si O O Si Si O Si Si O O O Hf O Hf O Hf Hf Hf Hf Hf O O O O O Hf O O O O O O O Hf O Hf O Hf O Hf O O Hf O Hf O Hf O O O Hf O O O O Hf O O O O O Hf O Hf Hf O O O Hf O Hf O O O O Hf O Hf O O O O O O O O O O O O Nb Be Be Nb O O Nb O O O O Nb O O Nb Nb O", "tags": "0111011001111001111101001101100101010000011001100000110001111011000011011112221212222212111212112221222111221211112221221212112112111111222221211111111111111111111111111", "positions_angstrom": [[8.967, 6.445, 8.173], [9.506, 9.049, 13.148], [1.68, 3.549, 11.977], [5.008, 6.747, 9.758], [9.405, 0.626, 8.059], [7.306, 8.089, 14.609], [9.33, 5.176, 10.375], [9.169, 3.607, 6.304], [5.308, 5.463, 5.345], [5.452, 2.822, 10.494], [7.182, 9.733, 12.682], [8.086, 8.347, 13.232], [0.63, 8.092, 11.186], [7.286, 8.563, 7.936], [1.901, 3.538, 7.586], [1.624, 0.858, 11.336], [8.292, 0.036, 10.381], [2.046, 4.379, 8.966], [9.644, 10.389, 9.475], [2.705, 9.428, 9.624], [4.008, 9.13, 7.426], [3.636, 4.696, 9.102], [6.119, 5.39, 7.778], [0.86, 5.498, 8.846], [3.086, 7.516, 11.385], [7.611, 1.997, 11.842], [3.455, 10.267, 8.421], [7.133, 4.719, 11.335], [2.084, 8.698, 10.984], [6.698, 5.622, 6.226], [3.082, 10.198, 5.264], [0.448, 0.521, 10.224], [2.336, 0.606, 7.597], [7.269, 0.417, 11.539], [7.866, 4.524, 5.879], [1.065, 2.061, 12.272], [9.377, 0.523, 6.432], [7.292, 7.122, 5.87], [1.704, 3.716, 5.983], [3.676, 7.601, 5.13], [1.979, 0.696, 6.002], [3.104, 1.44, 10.866], [5.532, 8.043, 12.054], [3.804, 6.419, 7.31], [4.608, 0.813, 8.944], [4.448, 4.377, 13.114], [5.636, 0.389, 11.272], [8.884, 2.026, 5.98], [8.414, 7.812, 8.847], [9.402, 3.874, 7.889], [4.685, 5.792, 8.501], [0.396, 0.261, 5.854], [1.696, 3.64, 10.361], [7.801, 3.008, 17.074], [2.661, 4.949, 5.42], [9.754, 5.168, 8.794], [0.123, 4.007, 5.622], [0.89, 4.763, 12.665], [6.595, 3.238, 11.578], [4.639, 5.578, 12.103], [7.692, 7.24, 10.18], [7.172, 8.71, 6.303], [8.143, 6.006, 11.138], [3.146, 3.552, 12.702], [8.358, 9.813, 5.934], [4.127, 9.036, 5.809], [3.829, 6.07, 5.727], [2.122, 2.226, 5.426], [4.605, 7.006, 11.319], [4.647, 1.4, 10.43], [5.762, 9.239, 5.637], [9.658, 8.813, 9.094], [5.753, 1.382, 18.484], [1.277, 2.336, 16.277], [3.048, 3.074, 19.69], [3.768, 8.822, 22.137], [0.267, 4.941, 23.616], [2.016, 0.986, 23.24], [4.017, 5.234, 16.664], [7.264, 3.578, 22.147], [6.241, 3.215, 18.456], [2.017, 6.238, 23.245], [9.007, 4.989, 21.665], [7.269, 7.386, 23.671], [9.004, -0.262, 21.653], [0.266, 7.384, 23.667], [1.869, 9.354, 15.1], [0.266, 3.575, 22.142], [7.176, 9.576, 19.944], [0.697, 6.151, 19.55], [2.847, 1.553, 15.187], [5.519, 7.708, 21.856], [7.056, 9.712, 16.838], [2.015, 4.988, 21.661], [9.021, 8.02, 18.678], [9.11, 9.838, 19.515], [7.264, 2.133, 23.669], [7.266, 8.824, 22.137], [9.013, 2.462, 21.853], [9.084, 6.412, 19.78], [9.016, 7.708, 21.853], [0.265, 8.823, 22.138], [7.261, -0.309, 23.611], [0.346, 3.61, 20.121], [5.383, 6.61, 19.775], [0.437, 8.882, 20.085], [9.012, 0.988, 23.239], [5.515, 2.462, 21.855], [2.104, 1.196, 19.762], [5.518, 4.99, 21.663], [1.708, 1.256, 17.812], [2.584, 5.761, 15.144], [9.367, 2.697, 19.193], [4.647, 9.963, 13.892], [3.768, -0.312, 23.61], [2.018, 2.459, 21.85], [0.267, 2.132, 23.662], [5.383, 9.99, 18.768], [5.514, -0.261, 21.651], [3.767, 7.383, 23.667], [5.196, 4.999, 18.592], [2.017, 7.709, 21.853], [8.824, 4.9, 18.565], [5.518, 6.237, 23.249], [3.57, 10.413, 19.494], [1.765, 4.407, 18.849], [5.514, 0.984, 23.24], [9.508, 9.443, 16.072], [2.885, 6.083, 18.239], [0.258, -0.309, 23.61], [9.116, 4.742, 16.566], [10.348, 6.38, 16.0], [1.918, 7.684, 19.287], [2.53, 3.844, 16.996], [10.484, 1.061, 19.848], [7.512, 3.172, 19.987], [7.263, 4.942, 23.627], [9.015, 6.239, 23.249], [3.763, 2.131, 23.669], [3.766, 3.575, 22.144], [2.013, -0.264, 21.657], [4.772, 4.594, 14.663], [3.766, 4.941, 23.619], [7.712, 6.314, 16.722], [0.087, 3.49, 17.674], [5.325, 3.52, 16.618], [9.92, 1.433, 15.793], [2.043, 9.977, 12.06], [8.668, 0.886, 18.197], [10.684, 4.008, 15.227], [1.296, 8.346, 17.468], [3.784, 7.86, 20.11], [0.965, 5.566, 14.426], [5.546, 9.327, 12.834], [10.663, 8.197, 12.639], [0.434, 8.337, 15.862], [7.213, 6.596, 20.319], [0.706, 7.402, 13.898], [8.33, 0.657, 16.343], [5.765, 3.294, 13.009], [5.03, 6.928, 16.008], [4.344, 9.917, 16.844], [7.041, 1.488, 15.052], [3.493, 10.308, 15.282], [8.304, 6.822, 12.538], [5.795, 7.922, 18.296], [6.456, 3.283, 15.118], [6.629, 7.734, 16.449], [7.839, 4.394, 14.876]]}, "run_times": ["melt and quench of 2 cells with the learned potential PET-MAD, 64 runs (169 atoms): 3,645 to 6,798 s each on 4 vCPUs (AMD EPYC).", "r²SCAN relaxation, 128 runs (169 atoms): 113 to 1,267 s each on 16 vCPUs (AMD EPYC, Intel Xeon).", "HSE06 single point, 4 runs (169 atoms): 490 to 841 s each on 16 vCPUs (AMD EPYC, Intel Xeon)."]}